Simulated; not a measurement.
{"formula": "Mg6CrN5", "space_group": "P6_3/mcm", "property": "electronic permittivity and Born charges", "method": {"name": "HSE06 perturbation theory, with the ions held, on the structure from r²SCAN, in its magnetic order and averaged over that order's domains", "program": "dft", "known_error": "In our tests of HSE06 on 15 magnetic insulators, beside four in which it gave no value or didn't finish, the electronic permittivity was typically 6% from the measured one, and no crystal's mean error was much over 10%, except in two compounds of Eu, whose values were 20 and 51% too high."}, "notes": ["The indices and the reflectance, at normal incidence, hold well below the gap and above the vibrations, and the polarisability is by Clausius and Mossotti's relation.", "Tensors have x along a and y in the plane of a and b, and a Born tensor is that of the atom at its site's listed position, with a row for each direction of the field. An element's sites are numbered in the structure's order.", "The remaining notes are on the crystal's structure and ground state.", "r²SCAN can choose the wrong magnetic order, or give one to a crystal that really has none."], "caution": "Some of these results are doubtful; see the notes after them.", "values": {"electronic_permittivity": 5.3, "refractive_index": 2.3, "principal_refractive_indices": [2.302, 2.302, 2.302], "birefringence": 0.0, "reflectance_below_the_gap": 0.155, "electronic_polarisability_Å3_per_formula_unit": 20.8, "electronic_permittivity_tensor": [[5.3, 0, 0], [0, 5.3, 0], [0, 0, 5.3]], "born_charges_e": [{"site": "Mg", "mean": 1.96, "tensor": [[2.3, 0, -0.09], [0, 1.66, 0], [-0.44, 0, 1.93]]}, {"site": "Cr", "mean": 1.27, "tensor": [[3.54, 0, 0], [0, 3.54, 0], [0, 0, -3.26]]}, {"site": "N1", "mean": -2.68, "tensor": [[-2.68, 0, 0], [0, -2.68, 0], [0, 0, -2.7]]}, {"site": "N2", "mean": -2.56, "tensor": [[-4.69, 0, 0], [0, -2.03, 0], [0, 0, -0.97]]}]}, "structure": {"cell": {"a": 5.609, "c": 10.882}, "sites": [["Mg", "12k", 0.4082, 0, 0.1155], ["Cr", "2a", 0, 0, 0.25], ["N", "4d", "1/3", "2/3", 0], ["N", "6g", 0.6886, 0, 0.25]], "relaxed_in": "r²SCAN", "starting_structure": "a guess, made by putting other elements into a known structure and scaling its cell"}, "ground_state": {"method": "r²SCAN", "program": "dft", "energy_above_hull_meV_per_atom": 127, "magnetic_order": "antiferromagnetic"}, "notes_on_the_results": {"notes": ["Where the gap without exact exchange is narrow or closed, as it is here, HSE06's electronic permittivity can be far off.", "The structure's stability wasn't tested in HSE06. In r²SCAN a vibration at Γ is imaginary, at 51i cm⁻¹.", "The remaining notes are on the crystal's structure and ground state.", "A distortion to a lower symmetry shifts atoms by up to 0.07 Å, which is averaged out in the structure that is given.", "Without a U, the gap in r²SCAN of a compound with moments on an open d shell can be several times too narrow."]}, "run_times": {"this_property": ["HSE06 single point (24 atoms, 32 k-points, spin-polarised): 84 s on 16 vCPUs (AMD EPYC).", "HSE06 DFPT permittivity and Born charges with their ground state (24 atoms, 32 k-points, further k-points of its own for the field's response, spin-polarised): 13 min on 32 vCPUs (Intel Xeon).", "Together these used 7.4 vCPU-hours."]}}